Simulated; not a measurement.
{"material": "amorphous ErNbO₄ on Si₃Ge", "family": "amorphous insulators on silicon, germanium and other cubic channels", "design": {"channel": "Si3Ge", "host": "Nb", "guest": "Er", "share": 0.5, "nitrogen": 0}, "what": "one periodic stack of amorphous ErNbO₄ and Si₃Ge(001), with two interfaces", "formula": "Er19Nb19Ge24O92Si64", "method": "A stack is periodic, with two abrupt interfaces on Si₃Ge(001), and has no native oxide, interlayer, hydrogen or fixed charge. The insulator has just enough extra anions to take the electrons of the faces' cut bonds. The channel is an unstrained, ordered cell of eight atoms, and not a random alloy. The insulator was melted and quenched between the faces by the learned potential PET-MAD, with every mass set to 25 u, under restraints that keep the channel whole, its back bonds free of anions, the anions apart and the film unpolarised. Then r²SCAN relaxed it for up to about eight steps at one k-point, with the channel's inner planes held, and lined up the two sides by the potentials at their atoms. The insulator's edges are medians over 6 cells of the glass alone, which PET-MAD quenched and r²SCAN relaxed. They are from PBE0 with 1/ε∞ of exact exchange, in one snapshot of PET-MAD's zero-point and 300 K vibrations. The channel's edges are HSE06's at r²SCAN's lattice, with the valence edge raised as spin–orbit coupling raises r²SCAN's. The code is our DFT code, but for the channel's lattice and spin–orbit shift and the glass's ε∞, which are VASP's.", "check_against_measurements": {"summary": "This method failed its check, against internal photoemission from one group on 12 channels and photoemission from seven groups on silicon. Between channels, a change in the insulator's conduction edge over the channel's valence edge was 0.68 eV off (root mean square), where 0.5 was allowed and predicting no change gives 0.70. A change of insulator was 0.69 eV off for electrons, against 0.64, and 0.87 for holes, against 0.92. Without silica, both were about twice as far off as predicting no change. Against internal photoemission, the conduction edges of insulators other than silica lay 0.5 eV too low on silicon, on average, and 0.5 eV too high on germanium. Barriers for holes were 0.7 eV too high on average, and Al₂O₃'s and HfO₂'s on silicon 0.9 to 2.3 eV too high. Nine of the alloy channels weren't compared, SiGe among them. The channel's gap, which the barrier for electrons subtracts, is unchecked, as are the density, the permittivity and the bonds.", "properties": {}}, "known_limit": "Where our DFT code holds a lanthanide's 4f shell in the core, it uses pslibrary's PAW files with an added f projector. That projector was set by agreement with VASP, so a repeat in VASP isn't wholly independent.", "caveats": ["The potential feels no long-range field, and it sets where the ions near the interface end up, and so the interface's dipole. Melting eight pairs again in r²SCAN moved their mean barriers by up to 0.7 eV, and the standard errors leave that out.", "A stack has a gap if r²SCAN gives it over 0.3 eV at its one k-point. The others are averaged in, and the mean is unsound if they are the majority.", "The learned potential treated Er as Y. DFT has Er with its 4f shell in the core, so the edges leave out any 4f levels.", "By our own rule, a cell is partly crystallised if its cations' strongest Bragg peak is over half a perfect crystal's. Glassy ones have 0.15 to 0.4 of it, and some lie between.", "The hybrid's gaps of these glasses can miss those of real films by about 2 eV either way. Silica's is 9.9 eV against a measured 8.9 (Afanas'ev and Stesmans, 2000)."], "this_stack": {"electron_barrier_ev": 0.554, "hole_barrier_ev": 3.893, "r2scan_gap_at_one_k_point_ev": 0.334}, "mean_of_all_stacks": {"electron_barrier_ev": 0.683, "hole_barrier_ev": 3.765, "percent_with_a_gap": 60.0}, "partly_crystallised": false, "strongest_bragg_peak_of_the_cations": 0.256, "mean_atom_of_the_channel_faces": {"bonds_to_insulator_anions": 2.062, "bonds_to_insulator_cations": 0.0, "bonds_along_the_face": 0.0, "share_with_under_four_bonds": 0.0}, "largest_force_left_ev_angstrom": 0.417, "quench_ps": 13.8, "structure_from_learned_potential": {"lattice_angstrom": [[10.99, 0.0, 0.0], [0.0, 10.99, 0.0], [0.0, 0.0, 33.633]], "sites_fractional": [["Si", 0.0282, 0.0156, 0.4156], ["Si", 0.228, 0.2277, 0.4117], ["Si", 0.9778, 0.4844, 0.4066], ["Si", 0.2683, 0.7793, 0.4047], ["Si", 0.4597, 0.9926, 0.4144], ["Si", 0.7528, 0.2885, 0.4129], ["Si", 0.5149, 0.5269, 0.4122], ["Si", 0.7388, 0.7149, 0.4114], ["Ge", 0.1233, 0.3698, 0.3698], ["Si", 0.3683, 0.126, 0.368], ["Ge", 0.1211, 0.8844, 0.3667], ["Si", 0.3844, 0.6374, 0.3685], ["Ge", 0.6136, 0.3795, 0.3679], ["Si", 0.8734, 0.13, 0.3774], ["Ge", 0.6201, 0.8761, 0.3773], ["Si", 0.8742, 0.6249, 0.3651], ["Si", 0.9935, 0.2456, 0.329], ["Ge", 0.2503, 0.0029, 0.3249], ["Si", 0.0006, 0.7518, 0.3267], ["Ge", 0.2537, 0.5034, 0.3289], ["Si", 0.4958, 0.2479, 0.3273], ["Ge", 0.7509, 0.0019, 0.3325], ["Si", 0.5074, 0.7562, 0.3276], ["Ge", 0.7475, 0.4986, 0.3253], ["Si", 0.1236, 0.1264, 0.2859], ["Si", 0.3764, 0.3736, 0.2859], ["Si", 0.1236, 0.6264, 0.2859], ["Si", 0.3764, 0.8736, 0.2859], ["Si", 0.6236, 0.1264, 0.2859], ["Si", 0.8764, 0.3736, 0.2859], ["Si", 0.6236, 0.6264, 0.2859], ["Si", 0.8764, 0.8736, 0.2859], ["Si", 0.9986, 0.0014, 0.246], ["Si", 0.2514, 0.2486, 0.246], ["Si", 0.9986, 0.5014, 0.246], ["Si", 0.2514, 0.7486, 0.246], ["Si", 0.4986, 0.0014, 0.246], ["Si", 0.7514, 0.2486, 0.246], ["Si", 0.4986, 0.5014, 0.246], ["Si", 0.7514, 0.7486, 0.246], ["Ge", 0.1236, 0.3736, 0.2051], ["Si", 0.3764, 0.1264, 0.2051], ["Ge", 0.1236, 0.8736, 0.2051], ["Si", 0.3764, 0.6264, 0.2051], ["Ge", 0.6236, 0.3736, 0.2051], ["Si", 0.8764, 0.1264, 0.2051], ["Ge", 0.6236, 0.8736, 0.2051], ["Si", 0.8764, 0.6264, 0.2051], ["Si", 0.9986, 0.2486, 0.1634], ["Ge", 0.2514, 0.0014, 0.1634], ["Si", 0.9986, 0.7486, 0.1634], ["Ge", 0.2514, 0.5014, 0.1634], ["Si", 0.4986, 0.2486, 0.1634], ["Ge", 0.7514, 0.0014, 0.1634], ["Si", 0.4986, 0.7486, 0.1634], ["Ge", 0.7514, 0.5014, 0.1634], ["Si", 0.1236, 0.1264, 0.1225], ["Si", 0.3764, 0.3736, 0.1225], ["Si", 0.1236, 0.6264, 0.1225], ["Si", 0.3764, 0.8736, 0.1225], ["Si", 0.6236, 0.1264, 0.1225], ["Si", 0.8764, 0.3736, 0.1225], ["Si", 0.6236, 0.6264, 0.1225], ["Si", 0.8764, 0.8736, 0.1225], ["Si", 0.0047, 0.9972, 0.0818], ["Si", 0.2538, 0.2464, 0.082], ["Si", 0.9968, 0.5065, 0.083], ["Si", 0.2546, 0.7448, 0.0812], ["Si", 0.5002, 0.0016, 0.0799], ["Si", 0.7519, 0.2451, 0.0844], ["Si", 0.4962, 0.5085, 0.0822], ["Si", 0.7458, 0.752, 0.082], ["Ge", 0.1266, 0.3799, 0.0456], ["Si", 0.3757, 0.128, 0.0371], ["Ge", 0.1223, 0.86, 0.0394], ["Si", 0.3865, 0.6372, 0.037], ["Ge", 0.6182, 0.3674, 0.0466], ["Si", 0.8774, 0.1251, 0.0439], ["Ge", 0.6066, 0.8555, 0.0383], ["Si", 0.8722, 0.6293, 0.0413], ["Si", 0.9906, 0.2672, 0.0076], ["Ge", 0.2638, 0.9752, 0.9971], ["Si", 0.9709, 0.7628, 0.9969], ["Ge", 0.2586, 0.4898, 0.999], ["Si", 0.479, 0.2838, 0.0002], ["Ge", 0.7663, 0.9779, 0.0043], ["Si", 0.4512, 0.7558, 0.9772], ["Ge", 0.7674, 0.4695, 0.0051], ["O", 0.5795, 0.7498, 0.9542], ["Nb", 0.0765, 0.2169, 0.7666], ["Nb", 0.3121, 0.346, 0.5666], ["O", 0.1945, 0.6992, 0.437], ["Er", 0.2327, 0.523, 0.4698], ["Er", 0.4406, 0.1396, 0.8638], ["O", 0.0361, 0.2326, 0.6446], ["O", 0.1606, 0.2334, 0.5677], ["O", 0.4496, 0.816, 0.7944], ["Er", 0.9044, 0.2334, 0.858], ["Nb", 0.6995, 0.0306, 0.9044], ["O", 0.5257, 0.078, 0.7164], ["O", 0.5725, 0.2711, 0.9628], ["O", 0.2382, 0.4446, 0.5288], ["O", 0.2155, 0.7986, 0.8046], ["O", 0.6229, 0.882, 0.745], ["O", 0.4903, 0.3875, 0.6778], ["O", 0.3758, 0.7415, 0.6036], ["O", 0.3521, 0.6771, 0.9533], ["Nb", 0.638, 0.3671, 0.9191], ["Er", 0.2854, 0.7182, 0.748], ["O", 0.7035, 0.8184, 0.8285], ["Nb", 0.684, 0.3689, 0.6338], ["Er", 0.1949, 0.6193, 0.5717], ["O", 0.1838, 0.9933, 0.9499], ["O", 0.3161, 0.247, 0.6197], ["O", 0.5859, 0.4653, 0.6024], ["O", 0.0426, 0.3004, 0.9017], ["O", 0.6176, 0.4868, 0.7559], ["O", 0.2397, 0.866, 0.6641], ["Nb", 0.3353, 0.8209, 0.8435], ["O", 0.1701, 0.6705, 0.5121], ["O", 0.4119, 0.6144, 0.7016], ["O", 0.6821, 0.5214, 0.6725], ["Er", 0.0874, 0.6565, 0.826], ["O", 0.3929, 0.564, 0.7784], ["Nb", 0.848, 0.9037, 0.832], ["O", 0.3334, 0.9198, 0.7356], ["O", 0.8616, 0.3951, 0.4224], ["O", 0.7849, 0.8819, 0.9007], ["Er", 0.0193, 0.7428, 0.4758], ["O", 0.1284, 0.1242, 0.4255], ["O", 0.4355, 0.2868, 0.5361], ["O", 0.1562, 0.3511, 0.7903], ["Er", 0.6249, 0.6977, 0.7811], ["O", 0.4851, 0.977, 0.6449], ["O", 0.4457, 0.7102, 0.87], ["Er", 0.9443, 0.7386, 0.7397], ["O", 0.2074, 0.7445, 0.8806], ["O", 0.0172, 0.5348, 0.4514], ["O", 0.4456, 0.4804, 0.4525], ["O", 0.802, 0.4237, 0.53], ["O", 0.8884, 0.8814, 0.9847], ["O", 0.6804, 0.5908, 0.8481], ["O", 0.9606, 0.3094, 0.7348], ["Nb", 0.4892, 0.9765, 0.7613], ["Nb", 0.3519, 0.8982, 0.6235], ["O", 0.0123, 0.702, 0.9547], ["Nb", 0.0484, 0.8524, 0.6512], ["O", 0.2208, 0.1142, 0.76], ["O", 0.8999, 0.6343, 0.5232], ["O", 0.7297, 0.0574, 0.9585], ["O", 0.0861, 0.8679, 0.7128], ["Er", 0.8034, 0.52, 0.477], ["Er", 0.6271, 0.7487, 0.8921], ["O", 0.1861, 0.4931, 0.95], ["O", 0.5049, 0.0719, 0.8048], ["O", 0.0372, 0.1057, 0.7183], ["Er", 0.661, 0.9459, 0.6824], ["O", 0.3618, 0.8815, 0.4248], ["O", 0.9678, 0.5547, 0.8722], ["O", 0.7124, 0.4874, 0.9558], ["O", 0.2854, 0.2993, 0.4495], ["Er", 0.996, 0.4768, 0.9311], ["O", 0.3997, 0.3187, 0.8338], ["Nb", 0.1342, 0.1589, 0.9219], ["O", 0.2538, 0.1043, 0.6735], ["Er", 0.4809, 0.5884, 0.6366], ["Er", 0.8099, 0.4664, 0.7316], ["O", 0.8228, 0.7193, 0.4511], ["Er", 0.4504, 0.1912, 0.6667], ["Nb", 0.1671, 0.1525, 0.6152], ["O", 0.7525, 0.6775, 0.7328], ["O", 0.7978, 0.0645, 0.8535], ["O", 0.8852, 0.8205, 0.6709], ["O", 0.9036, 0.3741, 0.9855], ["O", 0.8189, 0.0731, 0.6788], ["O", 0.5106, 0.4542, 0.9026], ["O", 0.9171, 0.5865, 0.6916], ["O", 0.9986, 0.1506, 0.8076], ["O", 0.9775, 0.8155, 0.8544], ["O", 0.3706, 0.3514, 0.749], ["Nb", 0.1953, 0.0095, 0.715], ["O", 0.8268, 0.3816, 0.6069], ["O", 0.0772, 0.2018, 0.9749], ["Nb", 0.4723, 0.4691, 0.7273], ["O", 0.8952, 0.8953, 0.7809], ["O", 0.6409, 0.6026, 0.4272], ["O", 0.6296, 0.2031, 0.8911], ["O", 0.2654, 0.0086, 0.5933], ["O", 0.6161, 0.2136, 0.6337], ["O", 0.4879, 0.0812, 0.4512], ["Nb", 0.3128, 0.4199, 0.8031], ["Nb", 0.9176, 0.2039, 0.685], ["O", 0.554, 0.9629, 0.8931], ["O", 0.6753, 0.2956, 0.454], ["O", 0.0332, 0.0568, 0.8921], ["O", 0.3343, 0.4883, 0.599], ["O", 0.7886, 0.3191, 0.6861], ["O", 0.6374, 0.7613, 0.6577], ["O", 0.1106, 0.643, 0.7598], ["O", 0.7972, 0.387, 0.8904], ["O", 0.399, 0.8945, 0.983], ["O", 0.2876, 0.1921, 0.9049], ["O", 0.041, 0.4968, 0.5784], ["Er", 0.4799, 0.2687, 0.4717], ["O", 0.8402, 0.3686, 0.8121], ["Nb", 0.8286, 0.5141, 0.8398], ["Nb", 0.8821, 0.521, 0.5677], ["Nb", 0.7825, 0.6618, 0.6622], ["O", 0.2402, 0.5239, 0.8422], ["O", 0.0525, 0.0035, 0.6295], ["O", 0.0036, 0.9303, 0.4531], ["O", 0.8163, 0.6345, 0.6085], ["Er", 0.3297, 0.5696, 0.9025], ["O", 0.3236, 0.9761, 0.8594], ["Er", 0.0712, 0.8572, 0.9117], ["O", 0.3732, 0.377, 0.9866], ["O", 0.0872, 0.7431, 0.6136], ["O", 0.8891, 0.6113, 0.7975]]}, "structure_after_r2scan": {"lattice_angstrom": [[10.99, 0.0, 0.0], [0.0, 10.99, 0.0], [0.0, 0.0, 33.633]], "sites_fractional": [["Si", 0.0315, 0.0081, 0.4146], ["Si", 0.2273, 0.2223, 0.4106], ["Si", 0.9762, 0.4798, 0.4057], ["Si", 0.2716, 0.7736, 0.4042], ["Si", 0.4591, 0.9893, 0.4128], ["Si", 0.7529, 0.2848, 0.4122], ["Si", 0.5161, 0.5231, 0.4111], ["Si", 0.7402, 0.7103, 0.4112], ["Ge", 0.123, 0.367, 0.3697], ["Si", 0.3683, 0.1231, 0.3672], ["Ge", 0.1234, 0.8785, 0.3663], ["Si", 0.3875, 0.635, 0.3678], ["Ge", 0.6141, 0.3754, 0.3676], ["Si", 0.8752, 0.126, 0.3782], ["Ge", 0.6219, 0.8741, 0.3781], ["Si", 0.8747, 0.6231, 0.3649], ["Si", 0.9925, 0.2435, 0.3289], ["Ge", 0.2494, 0.0012, 0.3243], ["Si", 0.9998, 0.7502, 0.3261], ["Ge", 0.2537, 0.5023, 0.3288], ["Si", 0.4946, 0.2461, 0.3267], ["Ge", 0.7515, 0.0013, 0.3321], ["Si", 0.5086, 0.7565, 0.3274], ["Ge", 0.7468, 0.4977, 0.3251], ["Si", 0.1236, 0.1264, 0.2859], ["Si", 0.3764, 0.3736, 0.2859], ["Si", 0.1236, 0.6264, 0.2859], ["Si", 0.3764, 0.8736, 0.2859], ["Si", 0.6236, 0.1264, 0.2859], ["Si", 0.8764, 0.3736, 0.2859], ["Si", 0.6236, 0.6264, 0.2859], ["Si", 0.8764, 0.8736, 0.2859], ["Si", 0.9986, 0.0014, 0.246], ["Si", 0.2514, 0.2486, 0.246], ["Si", 0.9986, 0.5014, 0.246], ["Si", 0.2514, 0.7486, 0.246], ["Si", 0.4986, 0.0014, 0.246], ["Si", 0.7514, 0.2486, 0.246], ["Si", 0.4986, 0.5014, 0.246], ["Si", 0.7514, 0.7486, 0.246], ["Ge", 0.1236, 0.3736, 0.2051], ["Si", 0.3764, 0.1264, 0.2051], ["Ge", 0.1236, 0.8736, 0.2051], ["Si", 0.3764, 0.6264, 0.2051], ["Ge", 0.6236, 0.3736, 0.2051], ["Si", 0.8764, 0.1264, 0.2051], ["Ge", 0.6236, 0.8736, 0.2051], ["Si", 0.8764, 0.6264, 0.2051], ["Si", 0.9986, 0.2486, 0.1634], ["Ge", 0.2514, 0.0014, 0.1634], ["Si", 0.9986, 0.7486, 0.1634], ["Ge", 0.2514, 0.5014, 0.1634], ["Si", 0.4986, 0.2486, 0.1634], ["Ge", 0.7514, 0.0014, 0.1634], ["Si", 0.4986, 0.7486, 0.1634], ["Ge", 0.7514, 0.5014, 0.1634], ["Si", 0.1236, 0.1264, 0.1225], ["Si", 0.3764, 0.3736, 0.1225], ["Si", 0.1236, 0.6264, 0.1225], ["Si", 0.3764, 0.8736, 0.1225], ["Si", 0.6236, 0.1264, 0.1225], ["Si", 0.8764, 0.3736, 0.1225], ["Si", 0.6236, 0.6264, 0.1225], ["Si", 0.8764, 0.8736, 0.1225], ["Si", 0.0028, 0.0006, 0.0826], ["Si", 0.2535, 0.2468, 0.0817], ["Si", 0.9987, 0.5024, 0.0824], ["Si", 0.2529, 0.7446, 0.081], ["Si", 0.5028, 0.9988, 0.0804], ["Si", 0.7511, 0.2466, 0.0839], ["Si", 0.4956, 0.5097, 0.08], ["Si", 0.7464, 0.7518, 0.0824], ["Ge", 0.1198, 0.3697, 0.0428], ["Si", 0.3803, 0.1299, 0.038], ["Ge", 0.1203, 0.8653, 0.0413], ["Si", 0.3737, 0.6331, 0.0336], ["Ge", 0.6203, 0.3683, 0.0442], ["Si", 0.8757, 0.125, 0.043], ["Ge", 0.601, 0.8474, 0.0383], ["Si", 0.8743, 0.6286, 0.0418], ["Si", 0.9849, 0.2614, 0.0029], ["Ge", 0.265, 0.9792, 0.0008], ["Si", 0.9708, 0.7677, 0.9997], ["Ge", 0.2494, 0.4778, 0.9952], ["Si", 0.4795, 0.2819, 0.9989], ["Ge", 0.7599, 0.9741, 0.0087], ["Si", 0.4108, 0.7494, 0.9742], ["Ge", 0.7695, 0.4723, 0.0037], ["O", 0.5305, 0.7129, 0.9489], ["Nb", 0.068, 0.2059, 0.7716], ["Nb", 0.316, 0.3254, 0.5651], ["O", 0.1996, 0.6901, 0.4365], ["Er", 0.2332, 0.5097, 0.4675], ["Er", 0.4483, 0.1228, 0.8658], ["O", 0.0582, 0.2245, 0.6461], ["O", 0.1763, 0.2055, 0.569], ["O", 0.4787, 0.8092, 0.7933], ["Er", 0.8467, 0.2277, 0.8533], ["Nb", 0.7072, 0.0146, 0.9086], ["O", 0.533, 0.0884, 0.7219], ["O", 0.5632, 0.26, 0.9587], ["O", 0.2386, 0.42, 0.5269], ["O", 0.2349, 0.7789, 0.7998], ["O", 0.651, 0.898, 0.747], ["O", 0.4904, 0.3814, 0.6818], ["O", 0.434, 0.7328, 0.6089], ["O", 0.2944, 0.7098, 0.9467], ["Nb", 0.6369, 0.3638, 0.9189], ["Er", 0.2806, 0.7112, 0.7416], ["O", 0.7337, 0.8144, 0.8319], ["Nb", 0.6837, 0.356, 0.6384], ["Er", 0.1748, 0.5829, 0.5678], ["O", 0.1807, 0.9924, 0.9536], ["O", 0.3311, 0.2319, 0.6211], ["O", 0.5656, 0.4168, 0.6049], ["O", 0.0142, 0.2475, 0.8894], ["O", 0.6213, 0.5049, 0.7562], ["O", 0.2678, 0.8301, 0.6679], ["Nb", 0.3539, 0.8052, 0.8387], ["O", 0.1699, 0.6467, 0.51], ["O", 0.4066, 0.6035, 0.6996], ["O", 0.6681, 0.5329, 0.6658], ["Er", 0.1039, 0.6422, 0.8255], ["O", 0.3739, 0.552, 0.7749], ["Nb", 0.8863, 0.8808, 0.8423], ["O", 0.3515, 0.9218, 0.7392], ["O", 0.8583, 0.3945, 0.4228], ["O", 0.7787, 0.862, 0.9085], ["Er", 0.0257, 0.7305, 0.4735], ["O", 0.131, 0.117, 0.4253], ["O", 0.4381, 0.2712, 0.5338], ["O", 0.1574, 0.3355, 0.7946], ["Er", 0.6575, 0.7144, 0.7819], ["O", 0.4978, 0.9781, 0.6511], ["O", 0.4595, 0.6967, 0.8665], ["Er", 0.9597, 0.7315, 0.74], ["O", 0.2266, 0.7234, 0.873], ["O", 0.0189, 0.5287, 0.4506], ["O", 0.4431, 0.4758, 0.4507], ["O", 0.7639, 0.4441, 0.5313], ["O", 0.8781, 0.878, 0.9886], ["O", 0.6984, 0.5934, 0.8541], ["O", 0.9707, 0.3118, 0.7376], ["Nb", 0.5098, 0.9768, 0.7645], ["Nb", 0.3819, 0.8794, 0.6286], ["O", 0.0218, 0.7109, 0.9588], ["Nb", 0.0876, 0.8305, 0.6514], ["O", 0.2114, 0.0963, 0.7707], ["O", 0.9071, 0.6261, 0.5226], ["O", 0.7254, 0.0545, 0.9616], ["O", 0.113, 0.8582, 0.7181], ["Er", 0.8028, 0.5207, 0.4762], ["Er", 0.6288, 0.7381, 0.8954], ["O", 0.1895, 0.4762, 0.9431], ["O", 0.5274, 0.069, 0.8086], ["O", 0.0504, 0.1106, 0.7202], ["Er", 0.6733, 0.9838, 0.6843], ["O", 0.3615, 0.8788, 0.4242], ["O", 0.9921, 0.5161, 0.8669], ["O", 0.6966, 0.4822, 0.9556], ["O", 0.2864, 0.294, 0.4483], ["Er", 0.0078, 0.4135, 0.9234], ["O", 0.4044, 0.297, 0.8346], ["Nb", 0.1237, 0.1235, 0.9151], ["O", 0.2652, 0.0921, 0.6789], ["Er", 0.4653, 0.5497, 0.6365], ["Er", 0.8193, 0.4639, 0.739], ["O", 0.8252, 0.7112, 0.4513], ["Er", 0.4517, 0.1888, 0.6722], ["Nb", 0.1858, 0.1322, 0.6183], ["O", 0.765, 0.6834, 0.7313], ["O", 0.8206, 0.0382, 0.8622], ["O", 0.9372, 0.7898, 0.6729], ["O", 0.8971, 0.3718, 0.9818], ["O", 0.8443, 0.082, 0.6811], ["O", 0.5092, 0.4455, 0.8999], ["O", 0.9147, 0.5682, 0.6952], ["O", 0.9618, 0.1472, 0.8063], ["O", 0.9874, 0.7654, 0.8658], ["O", 0.3875, 0.3363, 0.7524], ["Nb", 0.2057, 0.0053, 0.7229], ["O", 0.8147, 0.3712, 0.6069], ["O", 0.0623, 0.2186, 0.9635], ["Nb", 0.4729, 0.4717, 0.7312], ["O", 0.9445, 0.8665, 0.7918], ["O", 0.6425, 0.5977, 0.4275], ["O", 0.6543, 0.1971, 0.8877], ["O", 0.2888, 0.9863, 0.5986], ["O", 0.632, 0.1921, 0.6476], ["O", 0.4869, 0.0801, 0.4493], ["Nb", 0.3159, 0.3983, 0.8046], ["Nb", 0.9359, 0.2161, 0.6865], ["O", 0.5569, 0.9569, 0.8946], ["O", 0.6735, 0.2892, 0.453], ["O", 0.0573, 0.9937, 0.8881], ["O", 0.321, 0.474, 0.5977], ["O", 0.8007, 0.3291, 0.6891], ["O", 0.6924, 0.8001, 0.6639], ["O", 0.1143, 0.6284, 0.7583], ["O", 0.8021, 0.39, 0.8907], ["O", 0.3953, 0.8954, 0.9832], ["O", 0.2731, 0.166, 0.8976], ["O", 0.0231, 0.4707, 0.5755], ["Er", 0.48, 0.2641, 0.4695], ["O", 0.8133, 0.373, 0.8086], ["Nb", 0.8374, 0.5109, 0.8406], ["Nb", 0.867, 0.522, 0.5676], ["Nb", 0.7885, 0.6611, 0.666], ["O", 0.2548, 0.5083, 0.8437], ["O", 0.076, 0.9862, 0.6321], ["O", 0.0108, 0.9166, 0.4513], ["O", 0.8219, 0.6323, 0.6101], ["Er", 0.3365, 0.5694, 0.9019], ["O", 0.3405, 0.9601, 0.8548], ["Er", 0.1238, 0.8184, 0.9184], ["O", 0.3755, 0.3757, 0.9839], ["O", 0.1176, 0.7261, 0.611], ["O", 0.8897, 0.6025, 0.7951]]}, "definitions": "The barrier for holes is the channel's valence edge less the insulator's, and that for electrons is the insulator's conduction edge less the channel's. By our own rule, the glass's valence edge passes over one filled level for every 20 anions, which in oxides usually puts it 0.2 to 0.7 eV under the highest, and with nitrogen can put it further. Its conduction edge passes over up to as many empty levels that are spread over fewer than ten atoms.", "run_times": ["r²SCAN and HSE06 on the channel's crystal in our DFT code (8 atoms): 120 s on 16 vCPUs (Intel Xeon).", "melt, quench and vibrations of the glass with PET-MAD, 6 runs (102 atoms): 1,194 to 3,096 s each on 4 vCPUs (AMD EPYC, Intel Xeon).", "r²SCAN relaxation of the glass in our DFT code, 6 runs (102 atoms): 363 to 1,024 s each on 16 vCPUs (AMD EPYC, Intel Xeon).", "levels of the glass in our DFT code, once with HSE06 and twice with dielectric-dependent PBE0, 6 runs (102 atoms): 298 to 572 s each on 16 vCPUs (AMD EPYC, Intel Xeon).", "melt and quench of the insulator on the channel with PET-MAD, 10 runs (218 atoms): 620 to 1,267 s each on 16 vCPUs (AMD EPYC, Intel Xeon).", "r²SCAN relaxation of the stack in our DFT code, 10 runs (218 atoms): 246 to 762 s each on 16 vCPUs (AMD EPYC, Intel Xeon)."]}